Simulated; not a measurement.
{"formula": "Pb3PuO6", "space_group": "R-3", "property": "magnetic ground state among collinear orders", "method": {"name": "r²SCAN+U (U = 1 eV on Pu)", "program": "dft", "known_error": "Our tests don't give its error for the magnetic order of a compound of Np or Pu, and it can choose the wrong order, or give one to a crystal that really has none."}, "notes": ["The moments are spins alone, and a site's is that within a sphere whose radius is about 0.4 of its atom's shortest bond.", "A label such as Pu2 counts that element's sites, in the structure's order.", "The values with spin–orbit coupling rest on a further run, with no atom moved and the spins started along c. All the others leave it out. A small change in an actinide's spin doesn't show that the coupling matters little.", "The moments on plutonium are the spins alone, without the orbital moment, which opposes the spin and is usually as large or larger. The real moments on plutonium, and their order, may be quite different, or they may vanish.", "With spin–orbit coupling a gap in r²SCAN+U is usually too narrow, so it needn't be nearer the real one than the gap without."], "caution": "Some of these results are doubtful; see the notes after them.", "structure": {"cell": {"a": 10.035, "c": 11.851}, "sites": [["Pb", "18f", 0.0125, 0.251, 0.2415], ["Pu", "3a", 0, 0, 0], ["Pu", "3b", 0, 0, 0.5], ["O", "18f", 0.0631, 0.193, 0.8904], ["O", "18f", -0.0995, 0.0901, 0.402]], "relaxed_in": "r²SCAN+U (U = 1 eV on Pu)", "starting_structure": "a calculated one from the Alexandria database"}, "values": {"magnetic_order": "ferromagnetic", "kind_of_order_is_decided_in_this_method": false, "net_moment_μB_per_formula_unit": 2.0, "magnetisation_T": 0.14, "site_moments_μB": {"Pu2": 1.32, "Pu1": 2.81, "O2": -0.09, "O1": -0.04}, "with_spin_orbit": {"sizes_of_spin_moments_μB": {"Pu": {"from": 1.19, "to": 2.63}}, "net_spin_moment_μB_per_formula_unit": 1.91}, "without_it_on_the_same_k_points": {"sizes_of_spin_moments_μB": {"Pu": {"from": 1.32, "to": 2.81}}, "net_spin_moment_μB_per_formula_unit": 2.0}, "list_of_orders": [{"order": "parallel spins", "energy_meV_per_magnetic_atom": 0}, {"order": "spins opposed in half of the Pu1–Pu2 pairs at 5.93 Å, half at 6.12 Å and 1/3 of the Pu2–Pu2 pairs at 7.01 Å", "energy_meV_per_magnetic_atom": 1.1}, {"order": "spins opposed in all of the Pu1–Pu2 pairs at 5.93 Å, 1/3 at 6.12 Å and 2/3 of the Pu2–Pu2 pairs at 7.01 Å", "energy_meV_per_magnetic_atom": 1.3}]}, "ground_state": {"method": "r²SCAN+U", "program": "dft", "energy_above_hull_meV_per_atom": 115}, "notes_on_the_results": {"notes": ["By their coarse meshes of k-points, the list's energies can be several meV off.", "The crystal's relaxation moved far from the starting structure.", "The magnetic order is undecided, since the lowest states are too close to rank with confidence. The values are for one of them.", "This is the lowest state found from eight collinear starts. The list's distances and energies, per Pu, are from rougher runs with fewer k-points, on the structure relaxed from parallel spins. An order that turns over less often, as with two layers up and two down, or unevenly, as with one spin in four, lies closer to parallel spins, at +1.1 meV per Pu with the full k-points, but isn't counted as the best other state. In the rougher runs, an opposed order at +1.7 meV per Pu has a gap in r²SCAN+U that is 0.20 eV wider than parallel spins'. The list leaves out further states, from +1.5 up.", "The electrons with a U may settle in several states, and this is the lowest that a search found in this cell."]}}